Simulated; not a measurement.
{"formula": "Hf2CoZn", "space_group": "P4/mmm", "property": "orbital make-up of the electronic states", "method": {"name": "r²SCAN, with Löwdin's projections of the states", "program": "our DFT code", "known_error": "In our tests on 61 crystals, our DFT code and VASP agreed within 0.05 eV on a centre and 1 point on a share nine times in ten, but another choice of orbitals often changes a share by 10 to 60% of itself, and typically moves a centre by 0.1 eV, or by 0.3 for an early metal's d and 0.7 for a metal's p."}, "notes": ["Our DFT code projects the states on free atoms' orbitals, made orthogonal by Löwdin's method, and our own script averages over energy, so counts and shares are approximate.", "A shell's centre is the mean energy of the middle 80% of its filled states, over all its element's atoms, and its marks are the means around their 10% and 90% points. Its count includes its share of the bonds, so a formally empty shell has one too.", "In our tests against measurement (in arXiv:1505.05245 and arXiv:2007.11150), r²SCAN put the d states of Zn and Cd 1.6 to 3.2 eV too high.", "Energies are from the Fermi level, and states are counted down to −12 eV, or −17 for Hf 5d and Zn 3d. A shell may have gaps between its marks, so its centre is a mean and needn't be a level. Weight in a distant band can pull a mark far out, and the centre too.", "Densities of states are of both spins, and are converged to about 5%, except beside narrow peaks and in dips. Those at the Fermi level are averaged over about 0.1 eV, so beside a steep edge they take in its tail.", "The rest of the states lies in shells that aren't named, such as most elements' outer s, or in no orbital, as between the atoms. Most metals' empty p shells aren't projected on, so their neighbours' counts and shares take in part of that weight.", "These states are calculated without spin–orbit coupling, which would split Hf 5d.", "The remaining notes are on the crystal's structure and ground state.", "r²SCAN puts the magnetic metals Cr, Fe and Co too low in energy beside many of their compounds, so one that has been made can seem unstable, most of all where that element is among its competing phases.", "r²SCAN can give a metal moments that are too large, or that the real one lacks, and can choose the wrong order."], "structure": {"cell": {"a": 3.21, "c": 6.54}, "sites": [["Hf", "2g", 0, 0, 0.2391], ["Co", "1c", 0.5, 0.5, 0], ["Zn", "1d", 0.5, 0.5, 0.5]], "relaxed_in": "r²SCAN", "starting_structure": "a calculated one from the Alexandria database"}, "values": {"filled_shells": {"Hf 5d": {"electrons_per_atom": 3.4, "centre_eV": -2.22, "lower_mark_eV": -5.0, "upper_mark_eV": -0.3}, "Co 3d": {"electrons_per_atom": 7.7, "centre_eV": -2.57, "lower_mark_eV": -3.9, "upper_mark_eV": -1.4}, "Zn 3d": {"electrons_per_atom": 9.9, "centre_eV": -7.35, "lower_mark_eV": -7.5, "upper_mark_eV": -7.2}}, "states_at_the_fermi_level_per_eV_per_atom": 0.81, "mean_states_per_eV_per_atom_in_ranges_from_the_fermi_level": {"−1.5 to 0 eV": 0.67, "−0.3 to 0 eV": 0.69, "0 to 0.3 eV": 0.62, "0 to 1.5 eV": 0.69}, "shares_at_the_fermi_level_percent": {"Hf 5d": 72, "Co 3d": 13, "Zn 3d": 1, "the rest": 14}, "states_at_the_fermi_level_per_eV_per_atom_of_its_element": {"Hf 5d": 1.18, "Co 3d": 0.41, "Zn 3d": 0.021}}, "ground_state": {"method": "r²SCAN", "program": "our DFT code", "energy_above_hull_meV_per_atom": 29, "magnetic_order": "antiferromagnetic"}, "notes_on_the_results": {"notes": ["Within 1.5 eV of the Fermi level the density of states, per eV and atom and averaged over about 0.1 eV, is highest (1.35) at the upper end of that range. Within 1.5 eV of the Fermi level it is lowest (0.19) at +0.55 eV."]}, "run_times": {"this_property": ["Our DFT code, r²SCAN single point with density of states (8 atoms, 363 k-points, 2,000-point k-mesh for the density of states, spin-polarised): 23 s on 16 vCPUs (AMD EPYC)."]}}